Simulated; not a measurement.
{"material": "amorphous Ge₄₀Sb₁₄Te₄₆", "family": "selector and phase-change alloys", "design": {"base": "Te", "second": "Ge", "second_percent": 40, "third": "Sb", "third_percent": 14, "fourth": null, "fourth_percent": 0}, "nominal_atomic_percent": {"Ge": 40.0, "Sb": 14.0, "Te": 46.0}, "method": "One cell of this glass, which learned potentials quenched from the melt and DFT then relaxed. One cell's values scatter about the glass's. The melts were cooled under a load, which was chosen to bring six trial glasses near their measured densities. So fast a quench leaves more disorder than a real glass has, and the composition may really crystallise or unmix. The cells were relaxed in r²SCAN+rVV10 at one k-point, without spin, first by VASP and then more tightly by our DFT code, which moved this cell's atoms by up to 0.29 Å. The density, the neighbours, the spectrum and HSE06's levels are our DFT code's, of the cells as it left them. The moduli, the formation energy and any dielectric constant are VASP's, of the cells as VASP had left them. A cell counts as relaxed if no force is over 0.15 eV/Å. A learned potential proposes how the ions follow a strain or a field, and directions in which it slides are pinned. That can leave one cell's modulus a fifth too high. The moduli are Voigt's averages, an upper bound. Neighbours are counted within 0.4 Å of the sum of their covalent radii but not across four-membered rings, and their means are over the atoms. The mean bond length averages each kind of bond's median. The formation energy is from the elements' crystals and molecules, whose runs had their own cutoff and k-meshes, with no correction. The electrons' responses are plain r²SCAN's. The spectrum is our DFT code's, of independent electrons on a 2×2×2 mesh, with the empty bands raised by HSE06's shift. Tauc's line is fitted where α is 100,000 to 400,000 per cm. The index is at 1550 nm, from that spectrum alone. The index leaves out the defects' absorption, below the Tauc gap or under 0.25 eV in r²SCAN. A nearly gapless cell's index can be a fifth from the others'. In plain r²SCAN this cell's gap is 0.34 eV at Γ, but 0.25 eV on the spectrum's mesh, so a gap at Γ overstates its band gap.", "check_against_measurements": {"summary": "Against measurements on chalcogenide films and glasses, this method's mean error, and its root-mean-square error in a change, were: density 3% low and 4% (32 cases, and 1 with no value); Young's modulus 14% low and 20% (32 cases); index 7% high and 11% (18 cases); dielectric constant κ 4% high and 24% (8 cases, and 2 with no value); Tauc gap 22% low and 29% (27 cases). Over amorphous materials of all sorts, they were 1% high and 2% for 50 bond lengths, and 1% high and 13% for 53 coordination numbers. Between like materials the Tauc gap did no better than predicting no change. There were too few cases to judge dielectric constant κ. No formation energy or thermal conductivity was compared. The check didn't have our DFT code's relaxation, spectra and levels, so the errors with those are untested.", "properties": {"density": {"bar": "met", "least_change_taken_as_resolved": "10%"}, "Young's modulus": {"bar": "missed, with an error in a change of 20%, against a bar of 13% and 44% for predicting no change", "least_change_taken_as_resolved": "22%"}, "refractive index": {"bar": "missed, with an error in a change of 11%, against a bar of 3.5% and 22% for predicting no change", "least_change_taken_as_resolved": "13%"}, "mean bond length": {"bar": "missed, with an error in a change of 2.7% among films, against a bar of 2% and 22% for predicting no change", "least_change_taken_as_resolved": "4%"}, "mean coordination number": {"bar": "missed, with an error in a change of 13% (15% among films), against a bar of 10% and 69% for predicting no change", "least_change_taken_as_resolved": "17%"}}, "failed": {"Tauc gap, between like materials": "an error in a change of 29%, against a bar of 9% and 24% for predicting no change"}}, "atoms_in_the_cell": {"Ge": 40, "Sb": 14, "Te": 46}, "density_g_per_cm3": 5.644, "youngs_modulus_gpa": null, "mean_coordination": 3.02, "mean_bond_length_angstrom": 2.755, "formation_energy_ev_per_atom": 0.07, "refractive_index": 5.113, "tauc_gap_ev": 0.434, "bulk_modulus_gpa": null, "shear_modulus_gpa": null, "hse06_gap_between_levels_at_gamma_ev": 0.541, "failures": ["It gave no response to a field. The electrons didn't reach self-consistency."], "structure_from_the_learned_potential": {"cubic_cell_side_angstrom": 14.541, "positions_angstrom": {"Ge": [[2.909, 9.15, 10.585], [4.55, 9.481, 2.956], [3.475, 8.801, 6.488], [11.044, 14.204, 10.948], [11.755, 9.356, 7.405], [7.186, 3.208, 4.693], [0.334, 11.57, 3.745], [3.978, 3.52, 1.82], [6.113, 0.659, 13.453], [1.467, 14.524, 9.164], [10.451, 10.67, 9.111], [7.078, 2.212, 11.748], [6.948, 13.676, 8.672], [13.17, 5.701, 12.65], [8.726, 11.294, 5.878], [5.044, 2.791, 8.935], [11.919, 2.74, 4.972], [7.936, 13.508, 13.623], [12.775, 5.219, 6.286], [9.012, 6.935, 7.397], [7.204, 1.468, 9.419], [11.077, 6.036, 14.012], [2.188, 14.497, 2.817], [5.104, 13.021, 10.246], [10.001, 10.484, 12.866], [1.05, 8.696, 5.983], [14.243, 14.432, 5.933], [4.896, 10.765, 6.822], [3.79, 14.285, 13.958], [1.596, 3.102, 4.69], [13.584, 2.988, 8.517], [2.434, 6.526, 0.549], [7.849, 4.988, 8.592], [7.568, 4.103, 0.511], [8.278, 7.621, 0.967], [2.17, 6.905, 11.751], [7.246, 7.725, 5.114], [7.091, 9.701, 6.758], [13.703, 10.744, 11.428], [11.978, 11.043, 14.352]], "Sb": [[6.556, 11.415, 0.057], [5.05, 12.565, 4.838], [14.15, 10.597, 7.271], [2.129, 11.109, 0.166], [10.758, 3.859, 10.968], [8.316, 0.497, 5.512], [2.823, 4.707, 8.349], [1.383, 2.996, 12.235], [9.335, 2.8, 8.581], [4.186, 12.637, 1.491], [9.928, 6.124, 3.351], [7.822, 12.728, 3.834], [9.433, 13.189, 7.624], [10.003, 14.311, 0.623]], "Te": [[14.386, 1.323, 3.586], [6.755, 1.543, 1.278], [8.113, 8.944, 9.044], [0.376, 7.629, 13.688], [10.263, 4.131, 1.288], [7.875, 8.92, 13.152], [0.101, 12.679, 1.429], [12.063, 1.204, 7.187], [3.406, 11.651, 8.788], [14.091, 1.277, 10.65], [10.434, 11.818, 1.849], [1.835, 5.184, 2.663], [9.262, 6.077, 12.076], [3.934, 1.903, 4.043], [9.614, 4.287, 5.511], [0.696, 5.183, 10.296], [1.463, 2.188, 7.387], [5.282, 0.071, 6.836], [2.283, 1.628, 0.384], [12.784, 12.504, 9.559], [2.035, 12.85, 5.246], [9.502, 2.12, 12.768], [1.892, 12.984, 12.567], [13.829, 3.565, 14.007], [1.03, 9.092, 3.367], [7.391, 9.418, 2.878], [10.96, 8.242, 0.907], [4.11, 7.57, 8.724], [10.446, 9.403, 5.13], [12.72, 12.284, 5.06], [3.68, 0.801, 10.629], [6.542, 5.093, 2.819], [5.978, 4.544, 6.747], [3.576, 5.084, 13.232], [6.203, 4.62, 10.77], [11.461, 9.126, 11.147], [12.164, 13.726, 13.362], [4.516, 7.306, 4.637], [12.624, 6.591, 4.012], [5.34, 11.114, 12.043], [4.432, 8.258, 0.571], [8.891, 12.468, 11.342], [11.663, 6.832, 8.236], [0.856, 6.103, 6.352], [10.54, 0.744, 3.821], [0.331, 8.933, 9.7]]}}, "structure_relaxed_by_dft": {"cubic_cell_side_angstrom": 14.555, "positions_angstrom": {"Ge": [[2.918, 9.505, 10.514], [4.519, 9.565, 3.076], [3.512, 8.86, 6.451], [10.999, 14.202, 10.979], [11.72, 9.436, 7.47], [7.198, 3.16, 4.75], [0.134, 11.503, 3.686], [3.987, 3.457, 1.746], [6.117, 0.582, 13.426], [1.43, 0.0, 9.185], [10.406, 10.712, 9.245], [7.054, 2.159, 11.734], [7.081, 13.67, 8.706], [13.206, 5.777, 12.775], [8.85, 11.333, 5.828], [5.026, 2.81, 8.913], [12.039, 2.724, 4.987], [7.873, 13.367, 13.611], [12.694, 5.18, 6.346], [8.947, 6.972, 7.423], [7.218, 1.482, 9.39], [11.038, 6.007, 14.041], [2.229, 14.477, 2.834], [5.152, 12.984, 10.154], [9.998, 10.289, 13.136], [1.061, 8.753, 6.002], [14.369, 14.385, 6.013], [4.975, 10.832, 6.682], [3.789, 14.218, 13.871], [1.447, 3.09, 4.667], [13.67, 2.944, 8.55], [2.375, 6.611, 0.601], [7.814, 5.024, 8.667], [7.505, 4.099, 0.512], [8.077, 7.589, 0.95], [2.144, 7.128, 11.798], [7.342, 7.852, 5.009], [7.169, 9.785, 6.707], [13.629, 10.704, 11.533], [12.299, 11.38, 14.372]], "Sb": [[6.422, 11.256, 14.452], [5.199, 12.766, 4.811], [14.158, 10.64, 7.323], [2.152, 10.946, 0.272], [10.886, 3.691, 11.024], [8.595, 0.55, 5.584], [2.651, 4.958, 8.435], [1.453, 3.117, 12.298], [9.35, 2.865, 8.633], [4.266, 12.59, 1.395], [9.944, 6.075, 3.326], [7.962, 12.869, 3.848], [9.566, 13.125, 7.668], [9.86, 14.299, 0.64]], "Te": [[14.383, 1.185, 3.596], [6.598, 1.556, 1.247], [8.046, 9.0, 9.055], [0.336, 7.793, 13.793], [10.213, 4.062, 1.28], [7.799, 8.637, 12.992], [14.554, 12.607, 1.318], [12.134, 1.165, 7.201], [3.405, 11.743, 8.601], [14.164, 1.323, 10.727], [10.58, 11.836, 1.855], [1.938, 5.207, 2.728], [9.372, 5.986, 11.988], [3.821, 1.909, 4.021], [9.663, 4.277, 5.531], [0.558, 5.342, 10.419], [1.574, 2.226, 7.421], [5.457, 0.148, 6.832], [2.185, 1.473, 0.258], [12.791, 12.536, 9.676], [2.03, 12.641, 5.051], [9.437, 2.095, 12.809], [2.102, 12.664, 12.509], [13.962, 3.69, 14.138], [0.886, 9.024, 3.358], [7.306, 9.598, 2.746], [10.771, 8.251, 0.833], [4.097, 7.704, 8.768], [10.531, 9.408, 5.092], [12.66, 12.355, 5.162], [3.66, 0.703, 10.644], [6.42, 4.984, 2.846], [5.943, 4.542, 6.791], [3.57, 5.238, 13.27], [6.137, 4.573, 10.822], [11.454, 9.066, 11.236], [12.139, 13.972, 13.462], [4.595, 7.31, 4.664], [12.643, 6.437, 3.967], [5.605, 10.921, 11.73], [4.367, 8.328, 0.68], [8.925, 12.415, 11.379], [11.587, 6.869, 8.264], [0.821, 6.133, 6.407], [10.695, 0.757, 3.755], [0.336, 8.999, 9.727]]}}, "structure_as_vasp_had_left_it": {"cubic_cell_side_angstrom": 14.585, "positions_angstrom": {"Ge": [[2.968, 9.474, 10.544], [4.524, 9.573, 3.061], [3.503, 8.841, 6.497], [11.073, 14.233, 10.981], [11.743, 9.436, 7.46], [7.155, 3.186, 4.703], [0.218, 11.55, 3.75], [3.983, 3.461, 1.763], [6.138, 0.615, 13.462], [1.401, 14.559, 9.2], [10.404, 10.751, 9.184], [7.078, 2.198, 11.77], [7.03, 13.738, 8.679], [13.252, 5.782, 12.759], [8.843, 11.367, 5.843], [5.02, 2.87, 8.985], [11.998, 2.739, 4.999], [7.926, 13.448, 13.642], [12.729, 5.177, 6.369], [8.974, 6.996, 7.413], [7.208, 1.51, 9.414], [11.105, 6.027, 14.066], [2.163, 14.483, 2.86], [5.162, 13.022, 10.199], [10.036, 10.436, 12.984], [1.052, 8.736, 6.028], [14.332, 14.449, 6.039], [4.959, 10.819, 6.729], [3.81, 14.278, 13.963], [1.481, 3.103, 4.675], [13.677, 2.962, 8.578], [2.415, 6.602, 0.594], [7.784, 5.063, 8.655], [7.559, 4.08, 0.507], [8.182, 7.619, 0.981], [2.22, 7.071, 11.821], [7.334, 7.854, 5.032], [7.173, 9.802, 6.73], [13.691, 10.787, 11.485], [12.151, 11.167, 14.376]], "Sb": [[6.489, 11.325, 14.529], [5.164, 12.73, 4.82], [14.191, 10.645, 7.342], [2.167, 11.008, 0.283], [10.883, 3.772, 10.994], [8.505, 0.558, 5.567], [2.721, 4.852, 8.443], [1.443, 3.081, 12.332], [9.333, 2.902, 8.62], [4.301, 12.623, 1.434], [9.961, 6.084, 3.322], [7.934, 12.87, 3.845], [9.533, 13.209, 7.663], [9.988, 14.348, 0.606]], "Te": [[14.386, 1.216, 3.614], [6.665, 1.541, 1.269], [8.084, 9.022, 9.077], [0.39, 7.771, 13.789], [10.275, 4.072, 1.277], [7.911, 8.754, 13.089], [0.069, 12.659, 1.405], [12.096, 1.197, 7.234], [3.412, 11.727, 8.681], [14.167, 1.311, 10.744], [10.56, 11.866, 1.859], [1.92, 5.212, 2.725], [9.398, 6.064, 12.031], [3.852, 1.928, 4.046], [9.631, 4.287, 5.53], [0.623, 5.297, 10.425], [1.547, 2.199, 7.426], [5.36, 0.12, 6.838], [2.203, 1.512, 0.324], [12.843, 12.592, 9.591], [2.021, 12.743, 5.207], [9.501, 2.088, 12.767], [2.082, 12.783, 12.579], [13.96, 3.687, 14.148], [0.947, 9.066, 3.384], [7.335, 9.596, 2.781], [10.881, 8.243, 0.885], [4.137, 7.673, 8.794], [10.529, 9.427, 5.092], [12.704, 12.349, 5.166], [3.645, 0.705, 10.666], [6.488, 5.057, 2.814], [5.893, 4.541, 6.789], [3.592, 5.162, 13.321], [6.165, 4.631, 10.861], [11.495, 9.141, 11.166], [12.204, 13.801, 13.436], [4.581, 7.325, 4.67], [12.656, 6.462, 4.014], [5.566, 10.997, 11.835], [4.418, 8.306, 0.67], [8.946, 12.458, 11.371], [11.617, 6.867, 8.28], [0.799, 6.132, 6.443], [10.669, 0.723, 3.792], [0.367, 9.007, 9.761]]}}, "notes_on_the_results": {"why_null": "Values of youngs_modulus_gpa, bulk_modulus_gpa and shear_modulus_gpa that aren't known to be sound are left out."}, "run_times": ["melt and quench on a learned NEP in LAMMPS, and an anneal on PET-MAD-S 1.6, 6 runs (100 atoms): 1,228 to 1,309 s each on 4 vCPUs (AMD EPYC).", "r²SCAN+rVV10 relaxation in our DFT code, 6 runs (100 atoms): 75 to 212 s each on 8 vCPUs (AMD EPYC, Intel Xeon).", "r²SCAN optical spectrum and HSE06 levels in our DFT code, 6 runs (100 atoms): 115 to 369 s each on 16 vCPUs (AMD EPYC, Intel Xeon)."]}